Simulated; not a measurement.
{"formula": "Zr2Zn3", "space_group": "Fdd2", "property": "magnetic ground state among collinear orders", "method": {"name": "r²SCAN", "program": "dft", "known_error": "On metals with no moment on V to Ni or in an f shell in our tests, it told rightly whether a magnet has a net moment or is an antiferromagnet in 4 of 7, gave moments to 7 of 18 that have no magnetic order, and made weak magnets' moments several times too large. Its competing phases and elements may have used any of our builds. Put on one zero, their energies agreed within 0.13 meV per atom in nine of ten, but about one magnetic run in fifty ended in another state."}, "notes": ["The moments are spins alone, and a site's is that within a sphere whose radius is about 0.4 of its atom's shortest bond."], "caution": "Some of these results are doubtful; see the notes after them.", "values": {"magnetic_order": "antiferromagnetic", "kind_of_order_is_decided_in_this_method": false, "net_moment_μB_per_formula_unit": 0.0, "site_moments_μB": {"Zr": [0.26, -0.26]}, "list_of_orders": [{"order": "parallel spins", "energy_meV_per_magnetic_atom": 0}, {"order": "the ground state's order (spins opposed in all of the Zr–Zr pairs at 3.38 Å)", "energy_meV_per_magnetic_atom": 0.9}, {"order": "spins opposed in half of the Zr–Zr pairs at 3.38 Å", "energy_meV_per_magnetic_atom": 6.4}, {"order": "no moments", "energy_meV_per_magnetic_atom": 8.9}]}, "structure": {"cell": {"a": 9.342, "b": 13.869, "c": 5.459}, "sites": [["Zr", "16b", 0.0808, 0.1993, 0], ["Zn", "8a", 0, 0, 0.175], ["Zn", "16b", 0.0742, 0.1197, 0.5039]], "relaxed_in": "r²SCAN", "starting_structure": "a calculated one from the Alexandria database"}, "ground_state": {"method": "r²SCAN", "program": "dft", "energy_above_hull_meV_per_atom": 63}, "notes_on_the_results": {"notes": ["By their coarse meshes of k-points, the list's energies can be several meV off.", "Another structure of this formula, one from Alexandria in space group P4/mbm, lies 34 meV per atom below the crystal.", "The magnetic order is undecided, since the lowest states are too close to rank with confidence. One of them has a net moment of 1.0 μB per formula unit, and the values are for another. Spins are opposed in all of the Zr–Zr pairs at 3.40 Å and in none at 3.42 Å. The spins form alternating (001) layers, 1.4 Å apart. DFT often gives a metal weak moments that the real one lacks, so this one's may not be real.", "This is the lowest state found from eight collinear starts. The list's distances and energies, per Zr, are from rougher runs with fewer k-points, on the structure relaxed from parallel spins. With the two compared states relaxed and with the full k-points, this state lies 1.2 meV per Zr below parallel spins."]}}